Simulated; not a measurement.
{"formula": "NiInZrS3", "space_group": "P2_1/m", "property": "band gap", "method": {"name": "HSE06, without phonons or spin–orbit coupling", "program": "dft", "known_error": "In our tests HSE06 left no gap in two magnets that are measured to have one of about 1 eV or more."}, "notes": ["The calculation keeps the crystal's symmetry, so it could miss a gap that needs orbitals or charges to order, or atoms to pair.", "The remaining notes are on the crystal's structure and ground state.", "Without a U, r²SCAN can turn an insulating sulfide or selenide with moments into a metal, as r²SCAN did GaV₄S₈ in our tests, though most such metals had no gap in HSE06 either.", "r²SCAN can give a metal moments that are too large, or that the real one lacks, and can choose the wrong order."], "caution": "The crystal's structure or ground state is in some doubt; see the notes after the results.", "values": {"band_gap_eV": 0.0, "sizes_of_the_largest_moments_within_atomic_spheres_μB": {"Ni": 0.95}}, "structure": {"cell": {"a": 8.573, "b": 3.667, "c": 8.774, "beta": 111.05}, "sites": [["Ni", "2e", 0.0861, 0.25, 0.0924], ["In", "2e", 0.2162, 0.25, 0.7364], ["Zr", "2e", 0.6874, 0.25, 0.6661], ["S", "2e", 0.1185, 0.25, 0.364], ["S", "2e", 0.5335, 0.25, 0.3427], ["S", "2e", 0.8012, 0.25, 0.9741]], "relaxed_in": "r²SCAN", "starting_structure": "a calculated one from the Alexandria database"}, "ground_state": {"method": "r²SCAN", "program": "dft", "energy_above_hull_meV_per_atom": 85, "band_gap_eV": 0.0, "magnetic_order": "antiferromagnetic", "kind_of_order_is_decided_in_this_method": false}, "notes_on_the_results": {"notes": ["The remaining notes are on the crystal's structure and ground state.", "The magnetic order is undecided, since the lowest states are too close to rank with confidence."]}, "run_times": {"this_property": ["HSE06 single point with band energies, 2 runs (24 atoms, 36 k-points, bands at 13 k-points, spin-polarised): 1.9 to 2.4 min each on 32 vCPUs.", "PBEsol+U single point, 2 runs (24 atoms, 6 k-points, spin-polarised): 15 to 18 s each on 4 vCPUs (Intel Xeon).", "PBEsol+U search for the lowest filling of the orbitals (24 atoms, 6 k-points, spin-polarised, light settings): 85 s on 4 vCPUs (AMD EPYC).", "Together these used 2.4 vCPU-hours."]}}